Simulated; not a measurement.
{"material": "amorphous SiO₂/largely crystalline HfO₂ with an oxide layer of 50% Ge and 50% Zr", "family": "dipole layers between amorphous silica and largely crystalline hafnia", "design": {"dopant": "Ge", "codopant": "Zr", "share": 50}, "added_cations_1e14_per_cm2": {"Ge": 3.63, "Zr": 3.63}, "method": "Learned potentials made this structure. NEP89 quenched the two films, and PET-MAD relaxed them, and then, with every mass set to 25 u, melted the middle of the stack at 5000 K, held it at 3200 K for 4.5 ps, cooled it to 1400 K in 9 ps and then to 100 K, and relaxed it. r²SCAN in our DFT code at 500 eV (PAW, Γ point, dipole correction) then relaxed it for up to 12 steps, towards 0.12 eV/Å. Atoms tagged 0 stayed where the potentials put them, and those tagged 2 moved as one body. The undoped stacks' and crystalline oxides' values were calculated beforehand in our DFT code, with the same PAW files. A threshold shift is the vacuum step of a blank, which is the same stack with a layer of HfO₂, less this stack's.", "check_against_measurements": {"summary": "This method missed its check against measured shifts twice. At first, against the stack with no layer, only three of La, Al, Y, Mg and Sc had the right sign, where four were asked. The blank was brought in after that, and Ti, Ta, Sr and three lanthanides were tried, the last with Y standing in for them in the melt. Differences between layers were then 0.32 V off (root mean square), where 0.25 was allowed and predicting no change gives 0.44. Against the blank, ten of the 11 shifts were too negative, and two of the three measured as positive weren't reproduced. The most negative shift was about twice the largest reported for it, and for the four new elements with negative measured shifts, differences were no better than predicting none. So the check supports a large change's direction, and not its size. Most measured doses are unknown, and two values are inferred from abstracts. The other elements, and the gap, thickness and energy, are unchecked.", "properties": {"threshold shift": {"bar": "missed, with differences between layers 0.32 V off, where 0.25 was allowed and predicting no change gives 0.44, and two of three measured positive shifts not reproduced", "least_change_taken_as_resolved": "0.75 V"}}}, "limits": "There is no silicon channel, gate metal or fixed charge, and the layer was put at the interface by hand. The potentials have no explicit long-range electrostatics. PET-MAD's energies favour large dipoles more than r²SCAN's do, so it probably exaggerates differences between layers. The slab's free faces can set its gap. The melt's height is fixed by an assumed volume for each oxide, which the added thickness mostly repeats.", "zero_of_the_shifts": "The blank only adds HfO₂ to HfO₂, which should shift nothing, yet its vacuum step lies 0.26 ± 0.05 V from that of the stack with no layer, for an unknown cause. So the zero of these shifts is unsure by about that much, and those from the blank were mostly more negative than the measured ones. This layer's mean shift is negative from the blank and positive from the stack with no layer, so the calculation doesn't show which way it moves a threshold.", "cells": 127, "threshold_shift_V": {"mean": -0.046, "standard_error": 0.062}, "added_thickness_angstrom": {"mean": 2.704, "standard_error": 0.02}, "slab_gap_r2SCAN_plus_HSE06_opening_eV": {"mean": 4.981, "standard_error": 0.045}, "energy_per_cation_from_crystalline_oxide_eV": {"mean": 0.39, "standard_error": 0.031}, "single_cells_shifts_V": [0.31, 0.09, 0.08, -0.04, -0.25, 1.37, -0.35, -0.98, 0.32, -0.37, -0.39, -0.33, -0.68, -2.59, -0.17, 0.09, -0.06, -1.75, 0.65, 0.76, -1.61, -0.48, -0.41, -0.77, -1.04, 0.79, -0.76, -0.41, -0.57, 0.49, -0.14, -0.79, 0.22, 0.94, -0.37, 0.72, -1.03, -0.06, -1.13, 0.29, -0.39, 1.28, -1.12, 1.86, 0.41, 0.4, 0.12, -0.45, -0.42, -0.57, -0.47, -0.25, 0.89, -0.77, 0.33, 0.8, -0.13, 1.01, 0.58, -0.18, 0.5, -0.37, 0.2, -0.05, 2.14, 0.3, 1.06, -1.04, 0.37, -0.19, 0.46, 0.74, 0.52, 0.0, -0.85, -0.04, -1.15, -0.49, -0.98, 0.06, -0.5, 0.46, -0.74, -0.51, 0.31, -0.91, 0.12, 0.6, -0.4, 0.26, 0.01, 0.05, 0.58, -0.86, 0.98, -0.01, -1.07, -0.15, -0.17, -0.61, -0.12, -0.15, 0.72, 0.14, -0.11, -0.07, 0.22, 0.84, -0.59, -0.04, 0.76, -0.32, -0.13, 0.12, -0.69, 0.66, 0.0, -0.1, 0.72, 0.58, 0.03, 0.95, -0.12, -0.64, -0.7, 1.01, 0.04], "report": "Means over 127 cells, each ± its standard error. Learned potentials melted, quenched and relaxed them, and r²SCAN relaxed their middles further.\nLeft out: 1 because the gap was under 0.2 eV.\nThreshold shift from the blank: −0.05 ± 0.06 V. Single cells scatter by 0.70 V, with quartiles of −0.48, −0.06 and +0.41 V.\nThat is a dipole of −0.02 ± 0.02 D for each added cation, counted positive where the hafnia's side is positive.\nFrom the stack with no layer, the shift would be +0.22 ± 0.07 V. The check against measurements didn't settle which zero is better. The two zeros give opposite signs here.\nFormal ionic charges on the same atoms, with no electronic screening, would give −0.24 ± 0.27 V from the blank.\nIn 4 of the cells, HSE06 at fixed atoms moves the shift by −0.01 ± 0.01 V. That isn't included.\nNo measured shift was compared for Ge.\nNo measured shift was compared for Zr.\nGe: effective coordination number 4.1, with Ge–O bonds of 1.77 Å. Of its oxygens, 29% also bind Si and 50% Hf. Its depths have a standard deviation of 1.9 Å.\nZr: effective coordination number 5.0, with Zr–O bonds of 2.06 Å. Of its oxygens, 31% also bind Si and 57% Hf. Its depths have a standard deviation of 1.8 Å.\nAgainst the stack with no layer, Si–O–Si bridges change by −1.9 ± 0.2 a cell, and oxygens on just one Si by +3.8 ± 0.4. Against the blank, whose HfO₂ itself opens about two bridges, they change by +0.2 ± 0.2 and −0.3 ± 0.4.\nThickness added to the stack with no layer: +2.70 ± 0.02 Å. The melt was held 2.60 Å taller, by an assumed 35.9 Å³ for each added cation with its oxygen, so this thickness mostly repeats an input.\nGap of the whole slab: 4.98 ± 0.05 eV, against 5.09 in the blank. It is r²SCAN's mean of 3.87 eV, plus the 1.11 eV that HSE06 adds in 4 of the cells.\nIn r²SCAN the highest filled state lies 95% on O, with 34% in the two unmelted outer layers. In r²SCAN the lowest empty state lies 45% on O, 31% on Hf, 13% on Zr, 9% on Ge, with 34% in the two unmelted outer layers. A state's shares are as our DFT code divides it among the atoms, and another division would give other shares.\nEnergy to take in a cation from GeO₂ (space group 136, relaxed in r²SCAN in VASP) and ZrO₂ (space group 14, relaxed in r²SCAN in VASP): +0.39 ± 0.03 eV. It includes what the fast quench leaves in the glass.\nr²SCAN's root mean square force on the melted atoms was 0.16 eV/Å before it relaxed them. The largest force left in a cell has a median of 0.10 eV/Å, and is at most 7.88.", "run_times": ["melt and quench of 2 cells with the learned potential PET-MAD, 64 runs (168 atoms): 2,109 to 6,136 s each on 4 vCPUs (AMD EPYC, Intel Xeon).", "r²SCAN relaxation in our DFT code, 128 runs (168 atoms): 109 to 1,569 s each on 16 vCPUs (AMD EPYC, Intel Xeon).", "HSE06 single point in our DFT code, 4 runs (168 atoms): 424 to 1,477 s each on 16 vCPUs (AMD EPYC, Intel Xeon)."]}